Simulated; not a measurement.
{"formula": "Ba2ScSbO6", "space_group": "Fm-3m", "property": "point defect", "of": {"defect": "F on O's site"}, "method": {"name": "HSE06 supercell at one k-point, with the atoms held where r²SCAN left them after a search in PBEsol, and corrected for its size", "program": "VASP 6.6.1, with our DFT code for the band gap and the permittivities, and pydefect 0.10.1 for the correction"}, "notes": ["Charges from +1 to −1 were calculated, in a supercell of 60 atoms whose images lie 10.1 Å apart. There, at one mean-value k-point, away from Γ, VASP relaxed nine defect structures with PBEsol, and then, with r²SCAN, the best at each charge that the defect held. A relaxation stops, often at its first step in the second functional, once it is predicted to gain under 4 meV more in the first or 8 meV in the second, and that gain is counted. One that runs out of steps may have up to 50 meV left. The size correction (after Kumagai and Oba) uses a static permittivity of 20.", "VASP then ran HSE06 on three of the defect's structures and on the perfect cell, with the atoms held. Those are the states that were stable in r²SCAN or might become so, and the hybrid hasn't tested any other charge. The valence-band top is the perfect cell's highest level, moved by r²SCAN's step from its k-point to the true top, and the gap of 5.3 eV is HSE06's by our DFT code. These values leave out spin–orbit coupling, which hardly changes the ground state's gap.", "Only the nearest neighbours are listed, so longer bonds may be left out.", "The remaining notes are on the crystal's structure and ground state.", "The gap in r²SCAN is typically 20 to 30% too narrow, by our tests."], "caution": "Some of these results are doubtful; see the notes after them.", "values": {"host_band_gap_eV": 5.34, "stable_charges": [1, -1], "transition_levels": [{"charges": "+1/-1", "above_valence_band_eV": 3.91, "below_conduction_band_eV": 1.44}]}, "structure": {"cell": {"a": 8.221}, "sites": [["Ba", "8c", 0.25, 0.25, 0.25], ["Sc", "4a", 0, 0, 0], ["Sb", "4b", 0.5, 0.5, 0.5], ["O", "24e", 0.257, 0, 0]], "relaxed_in": "r²SCAN", "starting_structure": "a calculated one from the Materials Cloud three-dimensional crystals database, as copied in the data set Massive Atomic Diversity"}, "ground_state": {"method": "r²SCAN", "program": "our DFT code", "energy_above_hull_meV_per_atom": 0, "magnetic_order": "none"}, "notes_on_the_results": {"notes": ["As the Fermi level rises through the gap, the defect's charge goes from +1 to −1. (+1/−1) lies 3.91 eV above the valence-band top and 1.44 eV below the conduction-band bottom. It takes more than one electron at once (negative U), and there the charge 0 lies 0.24 eV higher.", "Counting from the valence-band top, the study from r²SCAN's energies, in the same gap, has (+1/−1) at 3.96 eV.", "At a charge of +1, it has 1 Sb at 2.15 Å, 1 Sc at 2.21 Å and 4 Ba at 2.95 Å, where O had 1 Sb at 2.00 Å, 1 Sc at 2.11 Å and 4 Ba at 2.91 Å. At a charge of −1, it has 1 Sc at 1.96 Å and 4 Ba at 2.89 to 2.92 Å, where O had 1 Sb at 2.00 Å, 1 Sc at 2.11 Å and 4 Ba at 2.91 Å (of which 1 Sb is now 2.48 Å away), and lies 0.4 Å off the site.", "HSE06 often makes so wide a gap too narrow, by a few tenths of an eV or, in the widest, by over 2 eV, so levels may lie further from one edge or both than is given, and one just inside the true gap may be missed."], "on_the_method": {"known_error": "Twenty donors' levels were 0.13 eV from measured ones on average, but the eight deeper than 0.1 eV were 0.3 off and the worst 1.2."}}, "run_times": {"this_property": ["Our DFT code, HSE06 single point (10 atoms, 4×4×4 k-mesh): 12 s on 16 vCPUs (Intel Xeon).", "Our DFT code, r²SCAN single point with band energies (10 atoms, 5×5×5 k-mesh, bands at 4 k-points): 8 s on 4 vCPUs (Intel Xeon).", "Our DFT code, r²SCAN DFPT Γ-point phonons, permittivity and Born charges with their ground state (10 atoms, 4×4×4 k-mesh, further k-points of its own for the field's response): 37 s on 4 vCPUs (AMD EPYC).", "pydefect, finite-size charge corrections, 10 runs: 2 to 3 s each on 4 vCPUs, summing to 22 s.", "Its runs, timed or not, include those on the perfect crystal, and the semilocal search for the defect's structures."]}}